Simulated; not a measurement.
{"property": "binding of a point defect to a dislocation", "host": "Ge", "host_structure": "diamond-cubic", "dislocation": "perfect screw dislocation", "burgers_vector": "1/2⟨110⟩, 4.02 Å long", "line": "⟨110⟩", "form": "glide set, reconstructed with a double period, which in r²SCAN lies 0.06 eV/Å above the lowest form found", "defect": "interstitial Ti", "series": ["Interstitials at the perfect screw dislocation (glide set) in Ge, by defect", "Interstitial Ti at the dislocations of Ge, by dislocation", "Interstitial Ti at the perfect screw dislocation (glide set) in diamond-cubic elements, by host"], "definition": "The defect's energy in the perfect crystal less that at its best place found at the core, each over the same cell without it, so that a positive value means attraction. The defect is defined by the atoms added and removed, and may take any shape. The main value has the Fermi level 48% of the way up each method's own gap, which is about as near to the middle as the clean cores stay neutral in HSE06, and on each side the charge that HSE06 makes stable there, among those found. The cores' own bands keep their filling.", "cell": "A periodic cell of 576 atoms, 16.1 Å long along the line, has two straight dislocations of opposite sign. Each lies 20 Å from the nearest other, and the cell was strained to cancel its mean stress, except along the line. They were begun undissociated, and the cell is too small for widely split partials. One dislocation takes the defect.", "method": "Plane-wave PAW DFT in our DFT code, at 0 K, with no vibrations or spin–orbit coupling. Every run has a cutoff of 330 eV (the middle of its fade, and below the program's default for many elements), with our DFT code's larger frozen core for Ge, and Gaussian smearing of 0.01 eV. r²SCAN relaxed the structures, at its own lattice. The values in HSE06 and a dielectric-dependent r²SCAN hybrid (5.6% exact exchange, which is 1/ε∞ in r²SCAN) are single points on those. Each supercell's energy follows our DFT code's search for lower electronic states, magnetic ones included. The reference is a perfect supercell of 576 atoms with the same length along the line. Forces are under 0.02 eV/Å, at the k-point (¼, ¼, ¼). Charged cells have Kumagai and Oba's correction, with r²SCAN's static permittivity (a mean of 17.7), and the two cells are aligned by the potential at the atoms farthest from the cores. A charge counts only where our own test finds its carriers bound to the defect, and not spread through the cell or along a core. A carrier that only a hybrid's own relaxation would trap is missed.", "search": "At the core the learned potential PET-MAD made 96 relaxations, from unlike hollows and other places and from random leaps. At each charge of the main search another learned potential relaxed 76 starts. In 208 more in all, the interstitial had changed places with a near atom. DFT relaxed 27 structures: the lowest of those, and at other charges its own lowest, and some for their likeness to the crystal's best. The perfect crystal was searched likewise, with 3 in DFT.", "known_errors": "This kind of calculation missed its small check against measurements. In Si, r²SCAN binds neutral O 44% and neutral B 90% more strongly than measured, and neutral Au 53% more weakly, though measurements average over sites. A weaker check of sites, mostly against images of nitride alloys, passed with 9 of 10: in eight cases in GaN, AlN and diamond (four from one experiment) r²SCAN puts the solute on the observed side of the core, as its size alone would, and in GaN it picks the dislocation that gathers more Al, but not the one that gathers more Mg. Binding energies in other hosts, and the charge levels, are unchecked. In 15 repeats, a cell with 1.8 times the atoms changed r²SCAN's binding by 0.025 eV (3%) on average, and by up to 0.08 eV (20%) for a charged dopant in GaAs. In 5, a longer line changed it by 0.016 eV (1%) on average. In 29 random cases, two searches from different seeds, one twice as wide and neither with exchanges of atoms, gave main values within 0.05 eV in 25. For a vacancy and an interstitial in SiC they differed by 0.6 and 0.7 eV (19 and 66%). In 6 cases the energy at some charge differed by over 0.1 eV, so the other charges and the levels are less sure. On 67 bindings in 14 semiconductors, r²SCAN in VASP differed by 0.024 eV (2%) on average, and at most by 0.18 eV (43%), for Cu in InP. That leaves out five in which VASP ended in another spin state, and those in which it gave no value. In 58 tests of r²SCAN, PBEsol and RPBE on small cells, these settings gave forces within 0.5% of those at 600 eV with the default cores.", "doubts": ["Some of these results are doubtful; see the notes after them."], "charge": {"at_the_core": -1, "in_the_perfect_crystal": 1}, "binding_energy_eV": {"r²SCAN": 1.2, "HSE06": 1.07, "dielectric-dependent r²SCAN hybrid": 1.14}, "agreement": "All find attraction. They span 0.13 eV, or 11% of their mean size.", "by_charge": {"+2": {"r²SCAN at the core": "10 Ge at 2.52–3.09 Å, 2.0 μB, but not stable while the clean core is neutral, so the core itself may hold these carriers", "r²SCAN in the perfect crystal": "10 Ge at 2.57–2.95 Å, 2.0 μB"}, "+1": {"r²SCAN at the core": "7 Ge at 2.55–2.91 Å, 1.0 μB, and metastable, as freeing carriers to a band gains 0.21 eV", "r²SCAN in the perfect crystal": "10 Ge at 2.57–2.90 Å, 3.0 μB"}, "0": {"r²SCAN at the core": "6 Ge at 2.44–2.74 Å, 0.0 μB", "r²SCAN in the perfect crystal": "leaves electrons in a band"}, "−1": {"r²SCAN at the core": "6 Ge at 2.43–2.74 Å, 1.0 μB", "r²SCAN in the perfect crystal": "not calculated"}, "−2": {"r²SCAN at the core": "6 Ge at 2.43–2.72 Å, 2.0 μB, but not stable while the clean core is neutral, so the core itself may hold these carriers", "r²SCAN in the perfect crystal": "not calculated"}}, "charge_levels": {"about": "Transitions between the charges that count, in eV above the perfect crystal's valence edge, so with no shallow, hydrogen-like ones. HSE06 has only the charges that r²SCAN makes stable in or near its gap, at the core or in the crystal. The core's are given only within the window in which the clean core stays neutral, as judged by the clean array's bands and by opening a bond to trap two carriers.", "r²SCAN": {"crystal's_gap": 0.34, "in_the_perfect_crystal": "none found", "window": [0.05, 0.15], "at_the_core": {"0/−1": 0.09}, "binding_eV_with_the_Fermi_level_at_the_window's_ends": [1.01, 1.17]}, "HSE06": {"crystal's_gap": 0.77, "in_the_perfect_crystal": {"+2/+1": 0.18}, "window": [0.17, 0.42], "at_the_core": {"0/−1": 0.26}, "binding_eV_with_the_Fermi_level_at_the_window's_ends": [0.75, 1.17]}}, "by_place": {"about": "r²SCAN's binding at each unlike place that it relaxed, with the charge +1 there and in the perfect crystal. It leaves out 3 where the defect didn't hold that charge or the other dislocation changed, which may be lower.", "columns": ["x from the core's middle (Å)", "y", "the clean site's volume (% over the crystal's)", "nearest atoms", "binding (eV)"], "rows": [[1.1, -0.3, 4.4, "7 Ge at 2.55–2.91 Å, with 1 μB, for 3 in the crystal", 0.75], [0.9, -0.7, 5.4, "8 Ge at 2.63–3.13 Å, with 1 μB, for 3 in the crystal", 0.71], [-4.2, -1.9, 1.6, "9 Ge at 2.48–3.01 Å", 0.36]]}, "structures_in_r²SCAN": {"about": "Of the main states. Atoms are given in Å from the guest, with z along the line, and at the core y normal to {111}. The crystal's nearest neighbours are 2.46 Å apart. An interstitial's clean site is the six nearest atoms of the clean cell. A Löwdin charge depends on its basis, and suits only a comparison of the two places.", "clean_core": {"period_ang": 8.03, "in_8.03_ang_of_line": {"rings_of_3_4_5_or_7_atoms": {"5": 4, "7": 8}, "atoms_without_their_four_usual_neighbours": {}}, "shortest_and_longest_bonds_ang": {"Ge–Ge": [2.4, 2.64]}, "least_and_greatest_bond_angle_deg": [92, 126]}, "at_the_core": {"ang_from_the_core's_middle": 3.5, "clean_site's_Voronoi_volume_percent_over_the_crystal's": 1.8, "electron's_potential_energy_at_the_clean_site_over_the_far_atoms'_eV": -0.0, "nearest_atoms": "6 Ge at 2.43–2.74 Å", "host_atoms_that_moved_over_0.3_bonds": 3, "Lowdin_charge_e": 0.8, "moment_added_to_the_cell_muB": 1.0, "guest's_Hirshfeld_moment_muB": 0.41, "charge_correction_eV": 0.04, "atoms": ["Ti 0.00 0.00 0.00", "Ge -0.80 -0.28 -2.28", "Ge -0.54 0.50 2.45", "Ge 2.63 0.30 0.35", "Ge -0.66 2.49 -0.82", "Ge 0.53 -2.64 -0.40", "Ge -2.72 -0.30 0.25", "Ge 2.81 2.77 0.72", "Ge 1.59 3.57 -1.22", "Ge -2.89 -2.74 1.07", "Ge 0.78 -0.68 -4.05", "Ge -1.65 -3.80 -0.70", "Ge -1.92 3.70 1.10", "Ge -0.77 2.92 3.08", "Ge 1.76 -3.60 1.65", "Ge 4.00 -0.48 -1.65", "Ge 0.74 -0.40 4.29"]}, "in_the_perfect_crystal": {"nearest_atoms": "10 Ge at 2.57–2.90 Å", "host_atoms_that_moved_over_0.3_bonds": 0, "Lowdin_charge_e": 0.62, "moment_added_to_the_cell_muB": 3.0, "guest's_Hirshfeld_moment_muB": 1.62, "charge_correction_eV": 0.04, "atoms": ["Ti 0.00 0.00 0.00", "Ge 1.21 -0.86 -2.10", "Ge 1.21 -0.86 2.10", "Ge 0.00 2.57 0.00", "Ge -2.43 -0.86 0.00", "Ge 1.18 1.67 -2.05", "Ge 1.18 1.67 2.05", "Ge -2.37 1.67 0.00", "Ge 2.36 -1.68 0.00", "Ge -1.18 -1.68 -2.05", "Ge -1.18 -1.68 2.05"]}}, "notes_on_the_results": {"doubts": ["Atoms over two bonds from the defect moved by up to 0.6 Å, so the core has shifted or been rebuilt, and the value holds for one defect in each 16 Å of line.", "In r²SCAN the clean cell would itself take up charge at that Fermi level, so the neutral line isn't the true reference there.", "Our DFT code warned of gap_may_close in HSE06 and the dielectric-dependent r²SCAN hybrid."]}, "run_times": ["r²SCAN relaxation of the host alone in the dipole's cell, with a search for lower electronic states, in our DFT code (576 atoms): 391 s on 32 vCPUs (AMD EPYC).", "a search of a defect's sites and shapes, with the learned potential PET-MAD, 2 runs (576 atoms): 280 to 318 s each on 16 vCPUs (AMD EPYC, Intel Xeon).", "r²SCAN relaxation of the defect in the dipole's cell, with a search for lower electronic states, in our DFT code, 27 runs (577 atoms): 54 to 111 s each on one H100.", "relaxations with a learned potential, and not DFT, 14 runs (577 atoms): 2 to 19 s each on one shared H100.", "r²SCAN relaxation of the host after the guest has left, in the dipole's cell, with a search for lower electronic states, in our DFT code, 3 runs (576 atoms): 40 to 43 s each on one H100.", "HSE06 single point of the defect in the dipole's cell, with a search for lower electronic states, in our DFT code, 5 runs (577 atoms): 73 to 195 s each on one H100.", "HSE06 single point of the host alone in the dipole's cell, with a search for lower electronic states, in our DFT code (576 atoms): 47 s on one H200.", "r²SCAN relaxation of carriers that the clean core traps, in the dipole's cell, with a search for lower electronic states, in our DFT code, 2 runs (576 atoms): 489 to 642 s each on 32 vCPUs (AMD EPYC).", "dielectric-dependent r²SCAN hybrid single point of the defect in the dipole's cell, with a search for lower electronic states, in our DFT code (577 atoms): 99 s on one H100.", "dielectric-dependent r²SCAN hybrid single point of the host alone in the dipole's cell, with a search for lower electronic states, in our DFT code (576 atoms): 63 s on one H100.", "r²SCAN relaxation of the host alone in the perfect supercell, with a search for lower electronic states, in our DFT code (576 atoms): 359 s on 32 vCPUs (AMD EPYC).", "r²SCAN relaxation of the defect in the perfect supercell, with a search for lower electronic states, in our DFT code, 3 runs (577 atoms): 46 to 90 s each on one H100.", "HSE06 single point of the defect in the perfect supercell, with a search for lower electronic states, in our DFT code, 2 runs (577 atoms): 62 to 258 s each on one H100.", "HSE06 single point of the host alone in the perfect supercell, with a search for lower electronic states, in our DFT code (576 atoms): 46 s on one H200.", "dielectric-dependent r²SCAN hybrid single point of the defect in the perfect supercell, with a search for lower electronic states, in our DFT code (577 atoms): 71 s on one H100.", "dielectric-dependent r²SCAN hybrid single point of the host alone in the perfect supercell, with a search for lower electronic states, in our DFT code (576 atoms): 62 s on one H200."]}